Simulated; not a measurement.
{"formula": "Nd2CuO4", "space_group": "I4/mmm", "property": "the phonon spectrum, its stability, and the vibrational entropy and zero-point energy", "method": {"name": "harmonic phonons, starting from the crystal as relaxed in r²SCAN+U (U = 3 eV on Cu)", "program": "dft", "settings": {"functional": "PBEsol"}, "run_in": "PBEsol", "as_run": ["The crystal was first relaxed again in that method, from 13.70 to 13.41 Å³ per atom. There it has lost its gap and its moments, so these are the phonons of another electronic state."], "by_quantity": ["standard entropy: PBEsol, harmonic, at 298 K, on the crystal relaxed again in that", "heat capacity: PBEsol, harmonic, at constant volume, at 298 K, on the crystal relaxed again in that", "highest phonon at Γ without LO–TO splitting: PBEsol, harmonic, on the crystal relaxed again in that"], "in_general": "Force constants come from frozen waves, after relaxing the crystal again if the functional is another, and the LO–TO splitting from Born charges. Anharmonicity is left out, so a structure that heat keeps stable can have imaginary modes. Soft modes depend strongly on the cell, and therefore on the functional. Nine in ten simple crystals' entropies lie within 6% of measured ones (76 tests; CRC Handbook; Robie and Hemingway, 1995). The DFT code gives the forces and Born charges. Our own scripts find the force constants and frequencies at the calculated wavevectors. phonopy interpolates between them, and the scripts sum over its modes.", "caveats": ["Our PAW files hold the 4f electrons of Nd in the core, as those of a trivalent ion, so its 4f moments and levels are left out unless a method treats that shell by name."]}, "notes": ["Dispersion: every mode's frequency in cm⁻¹ along three lines from Γ, in the reciprocal axes of the conventional cell, up to the wave that doubles the primitive cell. A point with * is interpolated. On a superlattice under 10 Å across, a low mode with * can be off by half or more, as one was in HfVGe."], "caution": "Some of these results are doubtful; see the notes after them.", "structure": {"cell": {"a": 3.957, "c": 12.247}, "sites": [["Nd", "4e", 0, 0, 0.351], ["Cu", "2a", 0, 0, 0], ["O", "4c", 0, 0.5, 0], ["O", "4d", 0, 0.5, 0.25]], "relaxed_in": "r²SCAN+U (U = 3 eV on Cu)", "starting_structure": "a measured one from the Crystallography Open Database"}, "values": {"has_no_imaginary_phonon_by_PBEsol": true, "lowest_optical_phonon_at_Γ_(negative_if_imaginary)_by_PBEsol_in_cm⁻¹": 119, "highest_phonon_at_Γ_without_the_LO_shift_by_PBEsol_in_cm⁻¹": 513, "lowest_phonon_among_the_waves_that_double_the_cell_(negative_if_imaginary)_by_PBEsol_in_cm⁻¹": 53, "most_imaginary_phonon_(negative_or_0_if_there_is_none)_by_PBEsol_in_cm⁻¹": 0, "top_of_the_phonon_spectrum_by_PBEsol_in_cm⁻¹": 588, "mean_phonon_frequency_by_PBEsol_in_cm⁻¹": 282, "ratio_of_the_lowest_phonon_gap's_upper_edge_to_its_lower_(1_if_there_is_no_gap)_by_PBEsol": 1, "zero-point_energy_by_PBEsol_in_meV_per_atom": 52.4, "vibrational_entropy_at_298_K_by_PBEsol_in_J/(K·mol_of_atoms)": 23.6, "harmonic_heat_capacity_at_298_K_by_PBEsol_in_J/(K·mol_of_atoms)": 20.9}, "notes_on_the_results": {"notes": ["Harmonic phonons with PBEsol, by frozen waves at 5 distinct wavevectors, interpolated by phonopy from a superlattice that is at least 7 Å across. One further wave was calculated apart, and the interpolation doesn't use it. The crystal was first relaxed again in that method, from 13.70 to 13.41 Å³ per atom. There it has lost its gap and its moments, so these are the phonons of another electronic state. With its moments it has less symmetry than is printed, which can split modes. The electrons are smeared by 0.15 eV, which weakens any anomaly that comes from the Fermi surface.", "Structure in PBEsol: {\"group\": \"I4/mmm\", \"cell\": {\"a\": 3.922, \"c\": 12.202}, \"sites\": [[\"Nd\", \"4e\", 0, 0, 0.3509], [\"Cu\", \"2a\", 0, 0, 0], [\"O\", \"4c\", 0, 0.5, 0], [\"O\", \"4d\", 0, 0.5, 0.25]]} Neighbours: Nd has 8 O (4 at 2.32 and 4 at 2.67 Å) [NdO₈ cube]. Cu has 4 O at 1.96 Å [CuO₄ square]. O1 has 2 Cu at 1.96 Å (180° apart) and 4 Nd at 2.67 Å. O2 has 4 Nd at 2.32 Å. The shortest Nd–Cu distance is 3.32 Å, Nd–Nd 3.64 Å and Cu–Cu 3.92 Å.", "Stability: no mode is imaginary at the wavevectors that were calculated. Between them the interpolation dips to 21i cm⁻¹ in a few modes, which is probably its own error. Calculated directly at q = (1/6, 1/6, 0), where it gave 21i, the lowest mode is 45 cm⁻¹. At its other dips, calculated directly, the lowest mode is 45 cm⁻¹ at q = (1/6, 1/6, 0). Here q is in the reciprocal axes of the conventional cell.", "At Γ the optical modes are at 119 (×2), 122 (×2), 122, 228, 256, 256, 268 (×2), 352, 369 (×2), 491, 491, 501 and 513 (×2) cm⁻¹. The whole spectrum's top is 588 cm⁻¹.", "On the zone's boundary, where a wave doubles the cell, the lowest mode at each point is 53 cm⁻¹ at q = (0, 0, 1), 97 cm⁻¹ at q = (1/2, 0, 1/2) and 100 cm⁻¹ at q = (1/2, 1/2, 0). The softest has 91% of its kinetic energy on Nd, and moves the atoms mostly perpendicular to c.", "The spectrum has no gap wider than 6 cm⁻¹.", "The mean frequency is 282 cm⁻¹. By element it is 143 for Nd, 199 for Cu and 372 for O. At 298 K the root-mean-square displacement along one axis, averaged over all directions, is 0.106 Å for Nd, 0.079 Å for Cu and 0.109 Å for O. No displacement here counts as a value, and each may be far off, since they rest on the longest waves, which the interpolation makes too soft.", "The zero-point energy is 52.4 meV per atom, and the vibrational free energy, with it, is 18 meV per atom at 298 K, −83 at 600 K and −274 at 1000 K. At 298 K the entropy is 23.6 and the heat capacity at constant volume 20.9 J/(K·mol of atoms), which is 84% of 3R. These leave out anharmonicity, thermal expansion and the electrons' part.", "Along (ζ, 0, 0), ζ = 0: 0 (×3), 119 (×2), 122 (×2), 122, 228, 256, 256, 268 (×2), 352, 369 (×2), 491 (×2), 501, 513 (×2); ζ = 1/4*: 15, 73, 116, 117, 120, 145, 163, 164, 209, 247, 265, 269, 291, 354, 394, 433, 453, 464, 482, 496, 528; ζ = 1/2*: 77, 103, 105, 123, 135, 172, 181, 201, 232, 233, 269, 286, 293, 394, 399, 404, 448, 449, 473, 518, 524; ζ = 3/4*: 77, 83, 95, 109, 129, 147, 167, 180, 182, 201, 274, 293, 346, 371, 391, 442, 451, 467, 481, 497, 527; ζ = 1: 53 (×2), 85 (×2), 110, 118, 136 (×2), 171, 195, 277 (×2), 364 (×2), 383, 384, 490 (×2), 506, 513 (×2).", "Along (ζ, ζ, 0), ζ = 0: as above; ζ = 1/8*: 19i, 43, 96, 111, 134, 135, 142, 145, 216, 255, 258, 260, 297, 347, 377, 407, 472, 481, 484, 495, 530; ζ = 1/4*: 19, 79, 128, 138, 157, 159, 165, 195, 210, 241, 254, 262, 333, 333, 382, 426, 434, 443, 468, 495, 558; ζ = 3/8*: 73, 106, 141, 143, 149, 161, 182, 197, 249, 255, 257, 268, 326, 354, 364, 369, 376, 380, 458, 563, 575; ζ = 1/2: 100, 104, 123, 130, 152, 167, 191, 196, 256, 270, 272, 275, 329, 330, 345, 349, 354, 360, 455, 580, 587.", "Along (0, 0, ζ), ζ = 0: as above; ζ = 1/4*: 17 (×2), 40, 111 (×2), 123, 128 (×2), 221, 242, 269 (×2), 278, 359, 369 (×2), 490 (×2), 503, 513 (×2); ζ = 1/2*: 32 (×2), 73, 101 (×2), 122, 132 (×2), 210, 212, 272 (×2), 324, 367 (×2), 371, 490 (×2), 507, 513 (×2); ζ = 3/4*: 46 (×2), 90 (×2), 98, 121, 135 (×2), 184, 200, 275 (×2), 365 (×2), 367, 380, 490 (×2), 507, 513 (×2); ζ = 1: 53 (×2), 85 (×2), 110, 118, 136 (×2), 171, 195, 277 (×2), 364 (×2), 383, 384, 490 (×2), 506, 513 (×2)."], "on_the_method": {"caveats": ["Stability: no mode is imaginary at the wavevectors that were calculated. Between them the interpolation dips to 21i cm⁻¹ in a few modes, which is probably its own error."]}}, "run_times": {"this_calculation": ["PBEsol single point, 5 runs (14 atoms): from 11 s (480 k-points) to 29 s (48 k-points, spin-polarised) on 4 vCPUs (AMD EPYC), summing to 1.9 min.", "PBEsol single point, 43 runs: from 15 s (14 atoms, 512 k-points) to 9.5 min (84 atoms, 84 k-points) on 16 vCPUs, summing to 59 min.", "PBEsol relaxation (14 atoms, 200 k-points, 6 steps): 12 s on 16 vCPUs (AMD EPYC).", "phonopy, phonon spectrum and thermal properties from given force constants (7 atoms): 2 s on 4 vCPUs (Intel Xeon).", "phonopy, phonon dispersion from given force constants (7 atoms): 2 s on 4 vCPUs (Intel Xeon).", "Together these used 16 vCPU-hours."]}}